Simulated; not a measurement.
{"formula": "In2NpCl6", "space_group": "P4_2/mnm", "property": "Bader charges", "method": {"name": "r²SCAN+U (U = 1 eV on Np), with Bader's analysis of the density", "program": "our DFT code", "known_error": "In our tests on over 100 crystals, our DFT code's and VASP's mean charges of an element differed by 0.01 e in the median, and by about 0.3 e at most, in perchlorates, where our DFT code's match a calculation with all the electrons."}, "notes": ["A Bader charge is not an oxidation state: in a salt it's usually smaller, and in an alloy it also counts how the atoms share the space.", "Our own script averages the atoms' charges, and gives any maximum of the density on a bond between two like atoms of a non-metal or metalloid to those atoms.", "The values leave out spin–orbit coupling.", "The remaining notes are on the crystal's structure and ground state.", "The ground state's moments on neptunium are the spins alone, without the orbital moments that spin–orbit coupling brings. The real moments on neptunium, and their order, may be quite different, or they may vanish.", "r²SCAN+U can choose the wrong magnetic order, or give one to a crystal that really has none."], "caution": "The crystal's structure or ground state is in some doubt; see the notes after the results.", "values": {"mean_charges_e": {"In": 0.85, "Np": 2.35, "Cl": -0.68}, "mean_basin_volumes_Å3": {"In": 32.1, "Np": 18.6, "Cl": 35.5}}, "structure": {"cell": {"a": 6.992, "c": 13.331}, "sites": [["In", "4e", 0, 0, 0.3346], ["Np", "2a", 0, 0, 0], ["Cl", "4f", 0.264, 0.264, 0], ["Cl", "8j", 0.3186, 0.3186, 0.3556]], "relaxed_in": "r²SCAN+U (U = 1 eV on Np)", "starting_structure": "a calculated one from the Open Quantum Materials Database"}, "ground_state": {"method": "r²SCAN+U", "program": "our DFT code", "energy_above_hull_meV_per_atom": 138, "magnetic_order": "antiferromagnetic", "kind_of_order_is_decided_in_this_method": false}, "notes_on_the_results": {"notes": ["The basins leave out 9% of the cell, where the density is under 0.001 electrons per bohr³.", "The remaining notes are on the crystal's structure and ground state.", "The magnetic order is undecided, since the lowest states are too close to rank with confidence.", "The gap depends on the order: in r²SCAN+U and on the same k-points, another state, with a net moment of 3.0 μB per formula unit, has a gap that is 0.13 eV narrower."]}, "run_times": {"this_property": ["Our DFT code, r²SCAN+U single point with Bader charges (36 atoms, 32 k-points, spin-polarised): 82 s on 16 vCPUs (AMD EPYC)."]}}